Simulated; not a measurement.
{"material": "amorphous SiO₂/largely crystalline HfO₂ with an oxide layer of Th", "family": "dipole layers between amorphous silica and largely crystalline hafnia", "design": {"dopant": "Th", "codopant": null, "share": 50}, "added_cations_1e14_per_cm2": {"Th": 7.26}, "method": "Learned potentials made this structure. NEP89 quenched the two films, and PET-MAD relaxed them, and then, with every mass set to 25 u, melted the middle of the stack at 5000 K, held it at 3200 K for 4.5 ps, cooled it to 1400 K in 9 ps and then to 100 K, and relaxed it. r²SCAN at 500 eV (PAW, Γ point, dipole correction) then relaxed it for up to 12 steps, towards 0.12 eV/Å. Atoms tagged 0 stayed where the potentials put them, and those tagged 2 moved as one body. The undoped stacks' and crystalline oxides' values were calculated beforehand in the DFT code, with the same PAW files. A threshold shift is the vacuum step of a blank, which is the same stack with a layer of HfO₂, less this stack's.", "check_against_measurements": "This method missed its check: for six elements, differences between mean shifts were 0.32 V off, where 0.25 was allowed and predicting no change gives 0.44. That supports a large change's direction, and not its size. The other quantities are unchecked. No measured shift was compared for Th.", "limits": "There is no silicon channel, gate metal or fixed charge, and the layer was put at the interface by hand. The potentials have no explicit long-range electrostatics. PET-MAD's energies favour large dipoles more than r²SCAN's do, so it probably exaggerates differences between layers. The slab's free faces can set its gap. The melt's height is fixed by an assumed volume for each oxide, which the added thickness mostly repeats.", "note": "This is one small glass. Its step scatters from glass to glass by 0.6 to 1.2 V, depending on the layer, so only the mean of many is a prediction. A state's shares are as the DFT code divides it among the atoms, and another division would give other shares.", "zero_of_the_shifts": "The blank only adds HfO₂ to HfO₂, which should shift nothing, yet its vacuum step lies 0.26 ± 0.05 V from that of the stack with no layer, for an unknown cause. So the zero of these shifts is unsure by about that much, and those from the blank were mostly more negative than the measured ones.", "threshold_shift_of_all_cells_V": {"mean": -0.469, "standard_error": 0.066, "cells": 127, "mean_from_the_stack_with_no_layer": -0.197}, "r2SCAN": {"vacuum_step_hafnia_less_silica_eV": -0.285, "slab_gap_eV": 3.728, "highest_filled_state_shares": {"O": 0.93, "Si": 0.0, "Hf": 0.03, "Th": 0.04}, "lowest_empty_state_shares": {"O": 0.58, "Si": 0.31, "Hf": 0.01, "Th": 0.11}, "threshold_shift_V": -0.86, "largest_force_left_eV_per_angstrom": 0.893, "dopants": {"Th": {"effective_coordination_number": 5.43, "oxygen_bond_angstrom": 2.319, "share_of_its_oxygens_on_Si": 0.43, "share_of_its_oxygens_on_Hf": 0.54}}, "Si_O_Si_bridges": 41, "oxygens_on_one_Si": 14, "O_O_bonds": 0}, "structure_from_the_learned_potentials": {"cell_angstrom": [10.5, 10.5, 30.0], "elements": "O O O O O O O O O Si O O Si Si O Si Si Si O O O O O O O Si O O O O O Si O O O O O O O O O O Si Si Si O Si O O O Si O O O Si Si O O Si Si Si O Si O Si Si O O Si O Si Si O Hf O O Hf Hf Hf O O Hf Hf O O O O Hf O O O O Hf Hf Hf Hf Hf O O O O Hf Hf O O O Hf O Hf O O O Hf Hf O O Hf O O Hf O Hf O O O Hf Hf O O O O O O Hf O O O O O O O O O O Th O O Th O O Th O Th Th O Th O O O O O O Th Th O O O O", "tags": "011011101101010001010010001001110010000111001101111111010001000001001111211122121221111211221111112221122222122211212222221212211111221222121111111111111111111111111111", "positions_angstrom": [[2.528, 2.356, 7.912], [2.889, 6.844, 10.993], [8.764, 3.225, 11.056], [9.384, 2.866, 5.639], [2.915, 2.237, 12.407], [1.832, 4.504, 11.924], [0.491, 8.456, 12.923], [5.701, 1.542, 8.297], [3.899, 1.37, 10.214], [2.765, 7.974, 9.89], [9.777, 0.232, 5.908], [7.424, 5.259, 11.929], [1.121, 2.605, 8.686], [0.689, 9.383, 11.6], [4.651, 5.591, 5.369], [5.046, 5.304, 8.523], [5.757, 1.38, 6.684], [8.636, 9.826, 9.761], [10.267, 6.33, 7.724], [7.934, 1.29, 12.61], [6.161, 8.542, 8.026], [0.676, 4.146, 8.529], [5.153, 3.894, 9.376], [8.3, 8.687, 6.357], [2.06, 7.514, 8.51], [2.782, 2.344, 6.293], [1.711, 0.138, 12.03], [6.246, 7.569, 5.584], [6.214, 5.723, 7.492], [9.631, 9.555, 11.044], [1.556, 8.953, 10.334], [8.896, 4.822, 11.41], [2.756, 3.814, 5.605], [6.211, 10.37, 6.21], [6.241, 2.16, 10.862], [10.495, 1.789, 7.844], [9.468, 9.701, 8.363], [2.093, 6.323, 6.2], [4.251, 1.66, 6.071], [4.336, 10.353, 12.339], [1.2, 2.373, 10.326], [7.183, 8.913, 10.183], [6.706, 8.83, 6.53], [8.045, 3.649, 6.225], [4.056, 9.641, 13.88], [3.268, 0.294, 14.693], [3.29, 5.213, 6.188], [6.504, 7.608, 12.582], [0.439, 2.458, 13.071], [4.243, 8.769, 9.796], [3.252, 0.867, 11.641], [5.349, 6.542, 9.594], [8.21, 0.863, 9.954], [4.77, 3.196, 15.034], [1.117, 7.121, 7.238], [7.817, 1.93, 11.137], [1.428, 1.684, 5.644], [7.371, 4.934, 5.397], [9.78, 4.975, 8.49], [1.503, 2.953, 11.907], [6.162, 5.963, 5.886], [6.855, 2.518, 6.249], [9.676, 9.382, 6.792], [8.59, 4.231, 7.665], [10.389, 1.69, 6.212], [5.736, 8.138, 9.492], [3.717, 4.89, 7.718], [0.492, 8.458, 6.547], [6.85, 6.155, 13.167], [9.3, 5.458, 9.966], [5.173, 2.279, 9.65], [4.715, 4.798, 14.909], [3.518, 9.073, 24.631], [1.61, 6.005, 20.233], [10.042, 2.574, 20.499], [7.024, 5.144, 21.072], [1.769, 2.672, 24.201], [1.769, 7.921, 24.198], [7.299, 2.806, 17.717], [7.02, 6.632, 24.567], [2.967, 3.672, 17.171], [3.518, 5.257, 23.1], [5.269, 7.92, 24.199], [1.742, 0.971, 16.57], [5.288, 5.642, 16.144], [5.008, 0.505, 18.622], [0.496, 7.738, 19.821], [0.022, 0.008, 23.1], [10.188, 10.223, 21.027], [4.007, 2.881, 20.27], [0.016, 3.823, 24.624], [5.268, 9.388, 22.811], [2.003, 2.148, 20.604], [5.722, 6.732, 20.547], [9.249, 8.388, 20.545], [1.774, 5.15, 16.393], [3.862, 4.407, 18.897], [8.7, 1.371, 18.108], [0.02, 6.633, 24.567], [3.52, 1.383, 24.573], [1.769, 4.137, 22.809], [4.826, 9.066, 18.355], [9.643, 7.659, 14.885], [8.771, 9.392, 22.807], [1.771, 1.41, 22.619], [8.772, 6.662, 22.613], [8.769, 2.67, 24.194], [0.02, 9.075, 24.625], [8.693, 4.149, 20.426], [7.016, 3.821, 24.62], [5.266, 1.408, 22.613], [7.02, 1.382, 24.564], [8.808, 1.002, 20.144], [5.287, 1.302, 20.485], [5.269, 6.66, 22.615], [7.297, 2.542, 19.986], [5.267, 2.671, 24.194], [8.768, 4.14, 22.806], [8.774, 1.412, 22.611], [0.018, 5.256, 23.099], [1.771, 6.659, 22.615], [7.019, 0.005, 23.098], [1.523, 0.966, 19.195], [3.519, 3.824, 24.626], [8.888, 7.514, 16.657], [7.018, 5.257, 23.099], [3.519, 0.006, 23.104], [0.284, 4.003, 15.892], [4.722, 8.378, 20.126], [7.525, 7.54, 20.026], [3.591, 5.682, 20.794], [0.045, 9.348, 15.959], [1.772, 9.385, 22.807], [8.77, 7.923, 24.195], [6.567, 1.253, 16.515], [3.519, 6.632, 24.571], [0.019, 1.382, 24.57], [5.266, 4.138, 22.804], [9.428, 1.4, 15.257], [7.019, 9.073, 24.624], [7.05, 0.137, 20.938], [2.192, 5.984, 18.231], [7.732, 3.964, 16.111], [10.342, 5.322, 20.967], [8.13, 10.117, 16.655], [8.275, 4.608, 18.552], [9.862, 5.09, 12.665], [4.131, 1.733, 16.511], [1.875, 4.005, 19.781], [0.829, 6.568, 15.092], [1.081, 9.68, 18.113], [3.526, 0.507, 21.029], [0.911, 0.554, 14.649], [9.235, 3.489, 14.47], [5.351, 3.202, 18.018], [2.072, 6.432, 12.987], [6.435, 8.541, 17.3], [9.113, 9.561, 18.89], [3.053, 8.994, 17.571], [3.289, 8.259, 13.705], [5.492, 5.358, 13.592], [8.433, 9.247, 14.366], [7.146, 6.19, 17.166], [6.986, 9.714, 12.785], [5.57, 9.635, 14.456], [5.35, 5.882, 18.787], [7.974, 6.303, 14.395], [3.106, 5.22, 14.789]]}, "structure_after_r2SCAN": {"cell_angstrom": [10.5, 10.5, 30.0], "elements": "O O O O O O O O O Si O O Si Si O Si Si Si O O O O O O O Si O O O O O Si O O O O O O O O O O Si Si Si O Si O O O Si O O O Si Si O O Si Si Si O Si O Si Si O O Si O Si Si O Hf O O Hf Hf Hf O O Hf Hf O O O O Hf O O O O Hf Hf Hf Hf Hf O O O O Hf Hf O O O Hf O Hf O O O Hf Hf O O Hf O O Hf O Hf O O O Hf Hf O O O O O O Hf O O O O O O O O O O Th O O Th O O Th O Th Th O Th O O O O O O Th Th O O O O", "tags": "011011101101010001010010001001110010000111001101111111010001000001001111211122121221111211221111112221122222122211212222221212211111221222121111111111111111111111111111", "positions_angstrom": [[2.528, 2.356, 7.912], [2.983, 6.506, 10.838], [8.693, 3.384, 11.406], [9.384, 2.866, 5.639], [2.78, 2.342, 12.276], [1.214, 4.427, 11.828], [0.422, 8.602, 12.956], [5.701, 1.542, 8.297], [3.89, 1.444, 10.172], [2.813, 7.784, 9.918], [9.777, 0.232, 5.908], [7.139, 5.344, 11.632], [1.121, 2.605, 8.686], [0.68, 9.388, 11.562], [4.651, 5.591, 5.369], [5.046, 5.304, 8.523], [5.757, 1.38, 6.684], [8.652, 9.944, 9.745], [10.267, 6.33, 7.724], [7.881, 1.266, 12.584], [6.161, 8.542, 8.026], [0.676, 4.146, 8.529], [5.184, 3.907, 9.354], [8.3, 8.687, 6.357], [2.06, 7.514, 8.51], [2.782, 2.344, 6.293], [1.685, 0.176, 11.814], [6.246, 7.569, 5.584], [6.214, 5.723, 7.492], [9.654, 9.606, 10.982], [1.555, 8.631, 10.482], [8.716, 5.054, 11.436], [2.756, 3.814, 5.605], [6.211, 10.37, 6.21], [6.268, 2.194, 10.832], [10.495, 1.789, 7.844], [9.468, 9.701, 8.363], [2.093, 6.323, 6.2], [4.251, 1.66, 6.071], [4.259, 10.383, 12.21], [1.067, 2.26, 10.272], [7.189, 9.055, 10.144], [6.706, 8.83, 6.53], [8.045, 3.649, 6.225], [3.886, 9.533, 13.664], [2.978, 0.135, 14.399], [3.29, 5.213, 6.188], [6.061, 7.614, 12.215], [0.246, 2.203, 12.997], [4.223, 8.709, 9.812], [3.179, 0.95, 11.57], [5.403, 6.534, 9.573], [8.344, 1.027, 9.948], [4.536, 2.96, 14.607], [1.117, 7.121, 7.238], [7.835, 2.013, 11.163], [1.428, 1.684, 5.644], [7.371, 4.934, 5.397], [9.78, 4.975, 8.49], [1.249, 2.843, 11.866], [6.162, 5.963, 5.886], [6.855, 2.518, 6.249], [9.676, 9.382, 6.792], [8.59, 4.231, 7.665], [10.389, 1.69, 6.212], [5.738, 8.136, 9.508], [3.717, 4.89, 7.718], [0.492, 8.458, 6.547], [6.334, 6.128, 12.827], [9.247, 5.452, 9.953], [5.178, 2.308, 9.634], [4.367, 4.551, 14.5], [3.003, 8.593, 24.25], [1.135, 5.603, 19.89], [9.635, 2.16, 20.263], [6.5, 4.703, 20.696], [1.254, 2.192, 23.82], [1.255, 7.441, 23.817], [6.955, 2.458, 17.467], [6.506, 6.152, 24.186], [2.644, 3.387, 16.783], [3.003, 4.777, 22.719], [4.754, 7.44, 23.818], [1.486, 0.425, 16.403], [4.937, 5.389, 15.732], [4.47, 0.014, 18.145], [0.011, 7.312, 19.468], [-0.492, -0.473, 22.719], [9.697, 9.753, 20.668], [3.415, 2.312, 19.863], [-0.498, 3.343, 24.243], [4.753, 8.907, 22.43], [1.258, 1.836, 20.247], [5.224, 6.298, 20.155], [8.733, 7.932, 20.146], [1.433, 4.93, 16.065], [3.403, 3.969, 18.596], [8.316, 0.983, 17.814], [-0.495, 6.153, 24.186], [3.006, 0.903, 24.192], [1.255, 3.656, 22.428], [4.411, 8.569, 17.855], [9.255, 7.13, 14.429], [8.257, 8.911, 22.426], [1.256, 0.93, 22.238], [8.258, 6.182, 22.232], [8.254, 2.19, 23.813], [-0.495, 8.594, 24.244], [8.21, 3.769, 20.111], [6.502, 3.341, 24.239], [4.751, 0.928, 22.232], [6.506, 0.901, 24.183], [8.348, 0.573, 19.836], [4.635, 0.689, 20.099], [4.754, 6.179, 22.234], [6.981, 2.167, 19.638], [4.753, 2.191, 23.813], [8.254, 3.66, 22.425], [8.26, 0.931, 22.23], [-0.496, 4.776, 22.718], [1.257, 6.178, 22.234], [6.505, -0.475, 22.717], [0.951, 0.553, 18.915], [3.004, 3.344, 24.245], [8.676, 6.855, 16.238], [6.503, 4.776, 22.718], [3.004, -0.474, 22.723], [-0.08, 3.832, 15.574], [4.371, 8.001, 19.667], [7.073, 7.017, 19.576], [3.132, 5.222, 20.441], [-0.43, 9.035, 15.853], [1.257, 8.905, 22.426], [8.256, 7.443, 23.814], [6.23, 0.972, 16.213], [3.004, 6.151, 24.19], [-0.495, 0.902, 24.189], [4.752, 3.658, 22.423], [9.089, 1.07, 15.076], [6.505, 8.592, 24.243], [6.548, -0.293, 20.531], [1.785, 5.647, 17.935], [7.377, 3.612, 15.81], [9.871, 4.906, 20.609], [7.764, 9.75, 16.362], [7.892, 4.241, 18.237], [9.526, 5.742, 12.701], [3.897, 1.491, 16.172], [1.355, 3.635, 19.362], [0.651, 6.438, 14.843], [0.733, 9.183, 17.875], [3.037, -0.222, 20.663], [0.578, 0.142, 14.536], [8.862, 3.067, 14.264], [4.991, 2.822, 17.76], [1.873, 6.349, 12.803], [6.111, 8.15, 16.885], [8.624, 9.113, 18.521], [2.631, 8.349, 17.163], [3.216, 8.127, 13.391], [4.993, 5.237, 13.129], [8.197, 8.867, 14.024], [6.789, 5.829, 16.815], [6.778, 9.666, 12.608], [5.371, 9.56, 14.323], [4.855, 5.474, 18.408], [7.301, 6.183, 14.145], [2.747, 4.922, 14.434]]}, "run_times": ["melt and quench of 2 cells with the learned potential PET-MAD, 64 runs (168 atoms): 2,776 to 5,001 s each on 4 vCPUs (AMD EPYC, Intel Xeon).", "r²SCAN relaxation, 127 runs (168 atoms): 162 to 802 s each on 16 vCPUs (AMD EPYC, Intel Xeon).", "HSE06 single point, 4 runs (168 atoms): 509 to 933 s each on 16 vCPUs (AMD EPYC, Intel Xeon)."]}